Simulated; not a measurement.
{"formula": "KCuO", "space_group": "I4/mmm", "property": "Seebeck coefficient against doping and temperature", "of": {"carriers": "holes"}, "method": {"name": "Boltzmann equation at a constant relaxation time, on r²SCAN's bands with spin–orbit coupling", "program": "The DFT code and BoltzTraP2 26.3.1", "known_error": "In our only tests with gaps over 1 eV in r²SCAN, on three oxides and TiCoSb, whose gaps reach 2.2 eV, it fell short of all 14 measured coefficients, typically by a third."}, "notes": ["BoltzTraP2 interpolated the bands from 114 k-points that symmetry leaves distinct, and misses further points near the edges by about 1 meV.", "Each mass is that of one parabolic band with as many holes and the same conductivity or Seebeck coefficient.", "The values without an axis are for grains of all orientations side by side.", "While one sign of carrier conducts, the coefficient depends on how the relaxation time changes with energy, and not on its length. The second set of values has scattering in proportion to the density of states, which in doped crystals missed measurements by more, nearly always falling short, and sometimes had the wrong sign.", "The highest power factor is sought among the dopings of 10¹⁷ to 10²¹ per cm³ that give the coefficient the carriers' own sign, and leave the Fermi level within 0.5 eV of the gap.", "Doping only moves the Fermi level in the static crystal's bands, which is crude at 10²¹ per cm³. Phonon drag and polarons are left out, and whether the crystal can be so doped or so heated isn't calculated.", "The remaining notes are on the crystal's structure and ground state.", "r²SCAN puts Cu's and Ag's filled d levels too high, so such a compound's gap is typically 0.8 to 1.5 eV too narrow, and can close."], "caution": "Some of these results are doubtful; see the notes after them.", "values": {"net_doping_per_cm3": [1e+18, 1e+19, 1e+20, 1e+21], "seebeck_coefficient_microvolt_per_K": {"300 K": [721, 522, 324, 128], "600 K": [761, 563, 364, 161], "900 K": [769, 592, 394, 194]}, "seebeck_coefficient_with_scattering_by_density_of_states_microvolt_per_K": {"300 K": [682, 484, 288, 110], "600 K": [753, 555, 357, 161], "900 K": [643, 596, 399, 204]}, "seebeck_coefficient_by_axis_microvolt_per_K": {"a": {"300 K": [696, 497, 299, 96], "600 K": [749, 551, 352, 155], "900 K": [727, 621, 425, 238]}, "c": {"300 K": [729, 530, 333, 136], "600 K": [764, 566, 367, 162], "900 K": [780, 584, 385, 182]}}, "conductivity_over_relaxation_time_1e18_per_ohm_m_s": {"300 K": [0.0037, 0.037, 0.36, 3.1], "600 K": [0.0024, 0.024, 0.24, 2.1], "900 K": [0.0018, 0.017, 0.17, 1.5]}, "conductivity_over_relaxation_time_by_axis_1e18_per_ohm_m_s": {"a": {"300 K": [0.0013, 0.013, 0.13, 0.99], "600 K": [0.00073, 0.0073, 0.072, 0.59], "900 K": [0.00057, 0.0055, 0.054, 0.49]}, "c": {"300 K": [0.0083, 0.083, 0.82, 7.3], "600 K": [0.0057, 0.057, 0.56, 5.0], "900 K": [0.0041, 0.041, 0.41, 3.6]}}, "undoped_seebeck_coefficient_microvolt_per_K": {"900 K": -885}, "undoped_seebeck_coefficient_with_scattering_by_density_of_states_microvolt_per_K": {"900 K": -919}, "undoped_seebeck_coefficient_by_axis_microvolt_per_K": {"a": {"900 K": -963}, "c": {"900 K": -288}}, "undoped_conductivity_over_relaxation_time_1e18_per_ohm_m_s": {"900 K": 0.0008}, "undoped_conductivity_over_relaxation_time_by_axis_1e18_per_ohm_m_s": {"a": {"900 K": 0.0011}, "c": {"900 K": 0.00028}}, "undoped_carriers_of_each_sign_per_cm3": {"900 K": 2.4e+16}, "fermi_level_below_the_valence_band_top_eV": {"300 K": [-0.16, -0.1, -0.04, 0.03], "600 K": [-0.38, -0.26, -0.14, -0.01], "900 K": [-0.6, -0.42, -0.24, -0.05]}, "conductivity_mass_in_electron_masses": {"300 K": [7.7, 7.7, 7.8, 9.1], "600 K": [12, 12, 12, 14], "900 K": [16, 16, 16, 18]}, "seebeck_mass_in_electron_masses": {"300 K": [5.8, 5.8, 5.7, 4.9], "600 K": [4.0, 4.0, 3.9, 3.4], "900 K": [3.3, 3.3, 3.3, 3.0]}, "highest_power_factor_over_relaxation_time_1e10_W_per_m_K2_s": {"300 K": 5.9, "600 K": 5.7, "900 K": 5.8}, "doping_at_that_power_factor_per_cm3": {"300 K": 5e+20, "600 K": 7e+20, "900 K": 1e+21}, "seebeck_coefficient_at_that_power_factor_microvolt_per_K": {"300 K": 184, "600 K": 199, "900 K": 197}, "gap_of_these_bands_eV": 1.6}, "structure": {"cell": {"a": 9.246, "c": 5.487}, "sites": [["K", "8i", 0.3105, 0, 0], ["Cu", "8h", 0.3609, 0.3609, 0], ["O", "8j", 0.2218, 0.5, 0]], "relaxed_in": "r²SCAN", "starting_structure": "a measured one from the Crystallography Open Database"}, "ground_state": {"method": "r²SCAN", "program": "dft", "energy_above_hull_meV_per_atom": 0, "magnetic_order": "none"}, "notes_on_the_results": {"notes": ["The undoped crystal's own electrons and holes change the coefficient by 10 μV/K or more up to 10¹⁸ per cm³ at 900 K, and the second set's often at heavier doping and lower temperature too. Those values hang on the gap, and on giving electrons and holes the same relaxation time. r²SCAN usually makes a gap too narrow.", "The holes are so heavy that they may hop rather than move in bands, which the calculation assumes.", "The bands have a gap of 1.60 eV, against a gap of 1.60 eV without spin–orbit coupling.", "Within 0.3 eV of their top, the valence bands have maxima at the zone-boundary point k = (1, 0, 0) (one valley) and at Γ (one valley, 0.21 eV lower). Here k is in the reciprocal axes of the conventional cell. Valleys with a barrier of under 15 meV between them count as one.", "The undoped values hang on the gap, and the coefficient above all on the assumption that electrons and holes have the same relaxation time. At 900 K they hold only for a perfect crystal, since a real one's defects can outnumber so few carriers. At 900 K the coefficient can be tens of μV/K off, since the sums count no state over 18 kT from the Fermi level. At 300 and 600 K the gap is too wide for the sums to give them."]}, "run_times": {"this_property": ["r²SCAN+SOC single point with band energies, 3 runs (12 atoms, 45 k-points): from 11 s (bands at 39 k-points) to 21 s (bands at 89 k-points) on 16 vCPUs (AMD EPYC), summing to 45 s.", "BoltzTraP2, band interpolation and Boltzmann transport (12 atoms, 9 bands, 114 irreducible k-points): 4 s on 4 vCPUs (AMD EPYC).", "BoltzTraP2, band interpolation and search for valleys (12 atoms, 9 bands, 114 irreducible k-points): 3 s on 4 vCPUs (AMD EPYC).", "Together these used 12 vCPU-minutes."]}}